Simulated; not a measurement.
{"formula": "BaAgBSe3", "space_group": "C2/m", "property": "phonon spectrum", "method": {"name": "harmonic phonons by finite displacements in r²SCAN+rVV10", "program": "Our DFT code for the forces and phonopy 4.13 for the interpolation, with our own scripts for the force constants and sums", "known_error": "In our tests of r²SCAN, 11 of 136 crystals with a measured structure had an imaginary mode, and in 7 crystals whose lowest mode was at 20i to 73i cm⁻¹, VASP's lay within 9 cm⁻¹ of it."}, "notes": ["The force constants are from frozen waves at 6 distinct wavevectors, on a superlattice that is at least 13 Å across.", "The LO–TO splitting is from Born charges and ε∞ found by perturbation theory in our DFT code with r²SCAN.", "The optical frequencies at Γ are without the shift of the longitudinal modes.", "The zone's boundary is listed only where a wave doubles the cell.", "The dispersion's lines are in the reciprocal axes of the conventional cell, and run from Γ up to the wave that doubles the primitive cell. A point with * is interpolated, which is least sure for the lowest branches, and can make a real mode imaginary. At ζ = 0 the longitudinal modes have their shift for that direction.", "A negative frequency is an imaginary one.", "Wavevectors q are in the reciprocal axes of the conventional cell.", "The remaining notes are on the crystal's structure and ground state.", "r²SCAN+rVV10 puts Cu's and Ag's filled d levels too high, so such a compound's gap is typically 0.6 to 1.1 eV too narrow, and can close."], "caution": "Some of these results are doubtful; see the notes after them.", "values": {"has_imaginary_modes": true, "most_imaginary_frequency_cm-1": -12, "most_imaginary_at": "q = (0, 0, 1/2)", "highest_frequency_cm-1": 765, "optical_frequencies_at_gamma_cm-1": [-10, 26, 37, 39, 42, 44, 54, 63, 63, 65, 74, 81, 84, 85, 92, 94, 97, 141, 147, 153, 153, 166, 173, 228, 231, 259, 260, 365, 372, 677, 693, 737, 738], "highest_longitudinal_frequency_at_gamma_cm-1": 765, "frequencies_at_zone_boundary_cm-1": {"q = (0, 0, 1/2)": [-12, 18, 22, 26, 33, 40, 42, 46, 52, 54, 59, 67, 68, 72, 82, 85, 86, 95, 99, 107, 135, 146, 151, 154, 163, 169, 231, 237, 260, 260, 366, 374, 680, 690, 737, 743], "q = (1, 0, 0)": [8, 25, 29, 34, 39, 44, 49, 53, 58, 69, 74, 74, 77, 82, 82, 91, 92, 92, 96, 106, 145, 145, 154, 156, 164, 177, 227, 233, 256, 256, 375, 383, 666, 677, 753, 756], "q = (1/2, 1/2, 1/2)": [19, 30, 37, 44, 47, 49, 49, 55, 55, 65, 67, 77, 79, 87, 87, 94, 96, 97, 100, 103, 143, 144, 152, 156, 164, 168, 232, 235, 253, 253, 365, 371, 685, 687, 732, 734], "q = (1/2, 1/2, 0)": [21, 21, 29, 31, 35, 45, 54, 57, 58, 65, 66, 74, 83, 85, 88, 94, 95, 96, 97, 104, 145, 146, 156, 157, 169, 171, 228, 231, 252, 254, 364, 371, 678, 696, 730, 740], "q = (1, 0, 1/2)": [24, 35, 37, 37, 38, 45, 55, 57, 65, 68, 72, 77, 77, 78, 86, 87, 91, 96, 96, 100, 140, 147, 147, 157, 157, 172, 231, 237, 256, 256, 376, 382, 665, 676, 747, 758]}, "dispersion_cm-1": {"(ζ, 0, 0)": {"ζ = 0": [-10, 0, 0, 0, 26, 37, 39, 42, 50, 54, 63, 63, 65, 74, 81, 85, 90, 94, 97, 115, 141, 147, 153, 154, 166, 173, 228, 231, 259, 260, 366, 372, 677, 693, 738, 765], "ζ = 1/2*": [11, 19, 22, 30, 38, 43, 49, 50, 58, 59, 62, 68, 72, 72, 81, 86, 91, 94, 95, 112, 144, 145, 152, 157, 165, 174, 228, 232, 257, 259, 371, 378, 670, 687, 746, 759], "ζ = 1": [8, 25, 29, 34, 39, 44, 49, 53, 58, 69, 74, 74, 77, 82, 82, 91, 92, 92, 96, 106, 145, 145, 154, 156, 164, 177, 227, 233, 256, 256, 375, 383, 666, 677, 753, 756]}, "(0, ζ, 0)": {"ζ = 0": [-10, 0, 0, 0, 26, 37, 39, 42, 44, 59, 63, 63, 65, 74, 84, 85, 92, 94, 97, 108, 141, 147, 153, 153, 166, 173, 228, 231, 259, 260, 365, 372, 677, 715, 737, 738], "ζ = 1/2*": [9, 23, 31, 34, 35, 48, 54, 59, 61, 64, 68, 74, 76, 84, 86, 93, 94, 96, 98, 107, 146, 147, 156, 156, 169, 172, 228, 231, 253, 253, 364, 371, 678, 702, 731, 733], "ζ = 1": [8, 25, 29, 34, 39, 44, 49, 53, 58, 69, 74, 74, 77, 82, 82, 91, 92, 92, 96, 106, 145, 145, 154, 156, 164, 177, 227, 233, 256, 256, 375, 383, 666, 677, 753, 756]}, "(0, 0, ζ)": {"ζ = 0": [-10, 0, 0, 0, 26, 37, 39, 42, 46, 54, 63, 65, 66, 74, 81, 84, 85, 94, 97, 113, 141, 147, 153, 155, 166, 173, 228, 235, 259, 260, 366, 372, 677, 693, 738, 739], "ζ = 1/4*": [-10, 13, 14, 34, 34, 35, 38, 44, 45, 53, 58, 65, 69, 74, 81, 84, 87, 95, 98, 110, 138, 146, 153, 155, 164, 171, 229, 236, 259, 260, 366, 373, 678, 691, 737, 741], "ζ = 1/2": [-12, 18, 22, 26, 33, 40, 42, 46, 52, 54, 59, 67, 68, 72, 82, 85, 86, 95, 99, 107, 135, 146, 151, 154, 163, 169, 231, 237, 260, 260, 366, 374, 680, 690, 737, 743]}}, "density_of_states": {"bin_width_cm-1": 40, "percent_of_modes": [13, 24, 19, 11, 5, 6, 6, 0, 0, 6, 0, 0, 0, 0, 0, 0, 3, 3, 6, 0], "percent_imaginary": 0.1}, "mean_frequency_cm-1": null, "zero_point_energy_meV_per_atom": null, "vibrational_entropy_J_per_K_mol_atoms": null, "isochoric_heat_capacity_J_per_K_mol_atoms": null}, "structure": {"cell": {"a": 11.781, "b": 6.911, "c": 8.331, "beta": 116.1}, "sites": [["Ag", "4g", 0, 0.2076, 0], ["Ba", "4i", 0.202, 0, 0.7254], ["B", "4i", 0.4607, 0, 0.2658], ["Se", "4i", 0.278, 0, 0.1627], ["Se", "8j", 0.0595, 0.2571, 0.3234]], "relaxed_in": "r²SCAN+rVV10", "starting_structure": "a calculated one from the Alexandria database"}, "ground_state": {"method": "r²SCAN+rVV10", "program": "our DFT code", "energy_above_hull_meV_per_atom": 52, "magnetic_order": "none"}, "notes_on_the_results": {"notes": ["There are imaginary modes at 2 of the 6 wavevectors that were calculated. The lowest calculated mode is 12i cm⁻¹ at q = (0, 0, 1/2). It has 35% of its kinetic energy on Ag, 32% on Se and 31% on Ba. Ag moves furthest. So the crystal would probably distort at 0 K, unless zero-point motion prevents it. Heat can make such a structure stable, which harmonic phonons can't show.", "The sums over the modes don't count as values, since they need every mode to be real. With every imaginary mode taken as a real one of the same size, the sums over the zone give a mean frequency of 188 cm⁻¹, a zero-point energy of 35.0 meV per atom, and at 298 K an entropy of 40.8 and a heat capacity of 22.4 J/(K·mol of atoms). The lowest gap in the spectrum runs from 117 to 135 cm⁻¹."]}, "run_times": {"this_property": ["Our DFT code, r²SCAN+rVV10 single point (12 atoms, 96 k-points): 22 s on 4 vCPUs (AMD EPYC).", "Our DFT code, r²SCAN+rVV10 single point, 91 runs: from 8 s (12 atoms, 96 k-points) to 1.7 min (24 atoms, 48 k-points) on 16 vCPUs, summing to 41 min.", "Our DFT code, r²SCAN DFPT permittivity and Born charges with their ground state (12 atoms, 72 k-points, further k-points of its own for the field's response): 81 s on 16 vCPUs (AMD EPYC).", "phonopy, phonon spectrum and thermal properties from given force constants (12 atoms): 4 s on 4 vCPUs (AMD EPYC).", "phonopy, phonon density of states from given force constants (12 atoms): 2 s on 4 vCPUs (AMD EPYC).", "phonopy, phonon dispersion from given force constants (12 atoms): 2 s on 4 vCPUs (AMD EPYC).", "Together these used 11 vCPU-hours."]}}